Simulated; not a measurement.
{"property": "binding of a point defect to a dislocation", "host": "ZnS", "host_structure": "zinc-blende", "dislocation": "30° Shockley partial", "burgers_vector": "1/6⟨112⟩, 2.20 Å long", "line": "⟨110⟩", "glide_plane": "{111}", "core": "Zn core", "form": "glide set, unreconstructed", "defect": "N in place of S", "series": ["Substitutes for S, and its vacancy, at the 30° Shockley partial (Zn core) in ZnS, by defect", "N in place of S at the dislocations of ZnS, by dislocation"], "definition": "The defect's energy in the perfect crystal less that at its best place found at the core, each over the same cell without it, so that a positive value means attraction. The defect is defined by the atoms added and removed, and may take any shape. The main value has the Fermi level at the middle of each method's own gap, and on each side the charge that HSE06 makes stable there, among those found. The cores' own bands keep their filling.", "cell": "A periodic cell of 576 atoms, 15.2 Å long along the line, has two straight dislocations of opposite sign, joined by a ribbon of intrinsic stacking fault. Each lies 18 Å from the nearest other, and the cell was strained to cancel its mean stress, except along the line. The two cores are chemically unlike, and can carry opposite charges, which shifts each one's electrostatic potential. One dislocation takes the defect.", "method": "Plane-wave PAW DFT in our DFT code, at 0 K, with no vibrations or spin–orbit coupling. Every run has a cutoff of 330 eV (the middle of its fade, and below the program's default for many elements) and Gaussian smearing of 0.01 eV. r²SCAN relaxed the structures, at its own lattice. The values in HSE06 and a dielectric-dependent r²SCAN hybrid (18.4% exact exchange, which is 1/ε∞ in r²SCAN) are single points on those. Each supercell's energy follows our DFT code's search for lower electronic states, magnetic ones included. The reference is a perfect supercell of 576 atoms with the same length along the line. Forces are under 0.02 eV/Å, at the k-point (¼, ¼, ¼). Charged cells have Kumagai and Oba's correction, with r²SCAN's static permittivity (a mean of 8.5), and the two cells are aligned by the potential at the atoms farthest from the cores. A charge counts only where our own test finds its carriers bound to the defect, and not spread through the cell or along a core. A carrier that only a hybrid's own relaxation would trap is missed.", "search": "At the core the learned potential PET-MAD made 57 relaxations, from unlike sites and from random leaps. At each charge of the main search another learned potential relaxed 34 starts. DFT relaxed 9 structures: the lowest of those and some sites picked for their strain or bonding, and at other charges its own lowest and some with a bond opened. The perfect crystal was searched likewise, with 5 in DFT.", "known_errors": "This kind of calculation missed its small check against measurements. In Si, r²SCAN binds neutral O 44% and neutral B 90% more strongly than measured, and neutral Au 53% more weakly, though measurements average over sites. A weaker check of sites, mostly against images of nitride alloys, passed with 9 of 10: in eight cases in GaN, AlN and diamond (four from one experiment) r²SCAN puts the solute on the observed side of the core, as its size alone would, and in GaN it picks the dislocation that gathers more Al, but not the one that gathers more Mg. Binding energies in other hosts, and the charge levels, are unchecked. In 15 repeats, a cell with 1.8 times the atoms changed r²SCAN's binding by 0.025 eV (3%) on average, and by up to 0.08 eV (20%) for a charged dopant in GaAs. In 5, a longer line changed it by 0.016 eV (1%) on average. In 29 random cases, two searches from different seeds, one twice as wide and neither with exchanges of atoms, gave main values within 0.05 eV in 25. For a vacancy and an interstitial in SiC they differed by 0.6 and 0.7 eV (19 and 66%). In 6 cases the energy at some charge differed by over 0.1 eV, so the other charges and the levels are less sure. On 67 bindings in 14 semiconductors, r²SCAN in VASP differed by 0.024 eV (2%) on average, and at most by 0.18 eV (43%), for Cu in InP. That leaves out five in which VASP ended in another spin state, and those in which it gave no value. In 58 tests of r²SCAN, PBEsol and RPBE on small cells, these settings gave forces within 0.5% of those at 600 eV with the default cores.", "doubts": ["A charged defect's binding here includes the electrostatic potential of a charged line, which depends on the distance to the other core, and in a real crystal on its screening."], "charge": {"at_the_core": -1, "in_the_perfect_crystal": -1}, "binding_energy_eV": {"r²SCAN": 0.86, "HSE06": 0.89, "dielectric-dependent r²SCAN hybrid": 0.9}, "agreement": "All find attraction. They span 0.04 eV, or 5% of their mean size.", "by_charge": {"+1": {"r²SCAN at the core": "changes the other dislocation's bonds, probably by passing carriers to it", "r²SCAN in the perfect crystal": "leaves holes in a band"}, "0": {"r²SCAN at the core": "leaves holes in a band", "r²SCAN in the perfect crystal": "4 Zn at 1.95–1.96 Å, 1.0 μB"}, "−1": {"r²SCAN at the core": "4 Zn at 1.88–1.96 Å, 0.0 μB", "r²SCAN in the perfect crystal": "4 Zn at 1.95 Å, 0.0 μB", "binding_eV": {"r²SCAN": 0.86, "HSE06": 0.89}}}, "charge_levels": {"about": "Transitions between the charges that count, in eV above the perfect crystal's valence edge, so with no shallow, hydrogen-like ones. HSE06 has only the charges that r²SCAN makes stable in or near its gap, at the core or in the crystal. The core's are given only within the window in which the clean core stays neutral, as judged by the clean array's bands and by opening or forming a bond to trap two carriers, with like trials of one.", "r²SCAN": {"crystal's_gap": 2.71, "in_the_perfect_crystal": {"0/−1": 0.12}, "window": [0.99, 1.88], "at_the_core": "none found", "binding_eV_with_the_Fermi_level_at_the_window's_ends": [0.86, 0.86]}, "HSE06": {"crystal's_gap": 3.38, "in_the_perfect_crystal": {"0/−1": 0.15}, "window": [1.05, 2.42], "at_the_core": "none found", "binding_eV_with_the_Fermi_level_at_the_window's_ends": [0.89, 0.89]}}, "by_place": {"about": "r²SCAN's binding at each unlike place that it relaxed, with the charge −1 there and in the perfect crystal.", "columns": ["x from the core's middle (Å)", "y", "the clean site's volume (% over the crystal's)", "nearest atoms", "binding (eV)"], "rows": [[0.0, 2.4, -1.8, "4 Zn at 1.88–1.96 Å", 0.86], [-1.9, -0.8, 2.4, "4 Zn at 1.89–1.99 Å", 0.7], [2.0, -0.9, 3.5, "4 Zn at 1.89–1.99 Å", 0.67], [-0.5, -4.0, 3.9, "4 Zn at 1.95–1.99 Å", 0.24], [-8.8, 8.4, 0.1, "4 Zn at 1.95 Å", -0.01, "between the dislocations"]]}, "structures_in_r²SCAN": {"about": "Of the main states. Atoms are given in Å from the guest, with z along the line, and at the core y normal to {111}. The crystal's nearest neighbours are 2.33 Å apart. A Löwdin charge depends on its basis, and suits only a comparison of the two places.", "clean_core": {"period_ang": 3.81, "in_7.62_ang_of_line": {"rings_of_3_4_5_or_7_atoms": {}, "atoms_without_their_four_usual_neighbours": {"Zn bonded to 3 S": 2}}, "shortest_and_longest_bonds_ang": {"Zn–S": [2.24, 2.41]}, "least_and_greatest_bond_angle_deg": [95, 126]}, "at_the_core": {"ang_from_the_core's_middle": 2.4, "side": "the extra half-plane's (compressed)", "clean_site's_Voronoi_volume_percent_over_the_crystal's": -1.8, "clean_site's_neighbours": {"Zn": 4}, "electron's_potential_energy_at_the_clean_site_over_the_far_atoms'_eV": -0.6, "nearest_atoms": "4 Zn at 1.88–1.96 Å", "ang_off_its_site": 0.03, "host_atoms_that_moved_over_0.3_bonds": 0, "Lowdin_charge_e": -1.65, "moment_added_to_the_cell_muB": 0.0, "charge_correction_eV": 0.09, "atoms": ["N 0.00 0.00 0.00", "Zn 0.00 -1.88 -0.01", "Zn -0.96 0.66 -1.56", "Zn 1.84 0.63 -0.16", "Zn -0.94 0.64 1.59", "S 3.16 -0.14 1.65", "S -3.18 -0.13 -1.65", "S 2.17 2.96 -0.14", "S -1.09 2.97 1.89", "S -1.10 2.98 -1.87", "S -1.84 -3.20 0.50", "S -0.01 -0.01 -3.73", "S 1.83 -3.22 -0.51", "S -0.02 -0.02 3.75", "S 3.17 -0.14 -2.07", "S -3.16 -0.12 2.11", "Zn 3.06 -2.45 1.39", "Zn -3.06 -2.43 -1.40"]}, "in_the_perfect_crystal": {"nearest_atoms": "4 Zn at 1.95 Å", "ang_off_its_site": 0.0, "host_atoms_that_moved_over_0.3_bonds": 0, "Lowdin_charge_e": -1.64, "moment_added_to_the_cell_muB": 0.0, "charge_correction_eV": 0.08, "atoms": ["N 0.00 0.00 0.00", "Zn 0.00 -1.95 0.00", "Zn -0.92 0.65 1.59", "Zn 1.84 0.65 0.00", "Zn -0.92 0.65 -1.60", "S 1.07 -3.06 1.86", "S -3.23 0.01 1.88", "S 1.07 -3.06 -1.86", "S -3.23 0.01 -1.88", "S -1.08 3.04 1.88", "S 3.24 0.01 -1.86", "S -1.08 3.04 -1.88", "S 3.24 0.01 1.86", "S 2.17 3.04 0.00", "S -2.15 -3.06 0.00", "S -0.01 0.01 3.75", "S -0.01 0.01 -3.75"]}}, "run_times": ["r²SCAN relaxation of the host alone in the dipole's cell, with a search for lower electronic states, in our DFT code (576 atoms): 43 s on one H100.", "a search of a defect's sites and shapes, with the learned potential PET-MAD, 2 runs (576 atoms): 205 to 408 s each on 16 vCPUs (AMD EPYC).", "r²SCAN relaxation of the defect in the dipole's cell, with a search for lower electronic states, in our DFT code, 9 runs (576 atoms): 40 to 393 s each on one H100.", "relaxations with a learned potential, and not DFT, 6 runs (576 atoms): 3 to 9 s each on one shared H100.", "HSE06 single point of the defect in the dipole's cell, with a search for lower electronic states, in our DFT code (576 atoms): 96 s on one H100.", "HSE06 single point of the host alone in the dipole's cell, with a search for lower electronic states, in our DFT code (576 atoms): 93 s on one H100.", "r²SCAN relaxation of carriers that the clean core traps, in the dipole's cell, with a search for lower electronic states, in our DFT code, 6 runs (576 atoms): 62 to 359 s each on one H100.", "HSE06 single point of carriers that the clean core traps, in the dipole's cell, with a search for lower electronic states, in our DFT code, 3 runs (576 atoms): 88 to 90 s each on one H100.", "r²SCAN relaxation of the host after the guest has left, in the dipole's cell, with a search for lower electronic states, in our DFT code (576 atoms): 63 s on one H100.", "dielectric-dependent r²SCAN hybrid single point of the defect in the dipole's cell, with a search for lower electronic states, in our DFT code (576 atoms): 130 s on one H100.", "dielectric-dependent r²SCAN hybrid single point of the host alone in the dipole's cell, with a search for lower electronic states, in our DFT code (576 atoms): 127 s on one H100.", "r²SCAN relaxation of the host alone in the perfect supercell, with a search for lower electronic states, in our DFT code (576 atoms): 36 s on one H100.", "r²SCAN relaxation of the defect in the perfect supercell, with a search for lower electronic states, in our DFT code, 5 runs (576 atoms): 41 to 108 s each on one H100.", "HSE06 single point of the defect in the perfect supercell, with a search for lower electronic states, in our DFT code, 2 runs (576 atoms): 99 to 143 s each on one H100.", "HSE06 single point of the host alone in the perfect supercell, with a search for lower electronic states, in our DFT code (576 atoms): 92 s on one H100.", "dielectric-dependent r²SCAN hybrid single point of the defect in the perfect supercell, with a search for lower electronic states, in our DFT code (576 atoms): 129 s on one H100.", "dielectric-dependent r²SCAN hybrid single point of the host alone in the perfect supercell, with a search for lower electronic states, in our DFT code (576 atoms): 130 s on one H100."]}